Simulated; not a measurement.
{"formula": "Ca3Mg2Al7", "space_group": "R-3m", "property": "electric field gradients and quadrupole couplings", "method": {"name": "r²SCAN", "program": "dft", "known_error": "In our tests on 74 crystals, 83 quadrupole couplings of various elements lay typically 10% from the measured ones, and within 25% four times in five, though small ones can be far off."}, "notes": ["The gradients are for atoms at rest. Vzz is the tensor's principal value of largest size. A coupling is the size of eQVzz/h, for the isotope's tabulated quadrupole moment Q (Stone, IAEA, INDC(NDS)-0833, 2021). A site's number counts its element's sites in the structure's order."], "caution": "Some of these results are doubtful; see the notes after them.", "structure": {"cell": {"a": 5.705, "c": 27.305}, "sites": [["Ca", "3a", 0, 0, 0], ["Ca", "6c", 0, 0, 0.1421], ["Mg", "6c", 0, 0, 0.3347], ["Al", "3b", 0, 0, 0.5], ["Al", "18h", 0.1638, 0.8362, 0.2476]], "relaxed_in": "r²SCAN", "starting_structure": "a calculated one from the Alexandria database"}, "values": {"sites": {"Ca1": {"Vzz_1e21_V_per_m2": 0.53, "asymmetry": 0.0, "isotope": "43Ca", "quadrupole_coupling_size_MHz": 0.52, "highest_NQR_line_MHz": 0.111}, "Ca2": {"Vzz_1e21_V_per_m2": 0.5, "asymmetry": 0.0, "isotope": "43Ca", "quadrupole_coupling_size_MHz": 0.489, "highest_NQR_line_MHz": 0.105}, "Mg": {"Vzz_1e21_V_per_m2": -0.77, "asymmetry": 0.0, "isotope": "25Mg", "quadrupole_coupling_size_MHz": 3.73, "highest_NQR_line_MHz": 1.12}, "Al1": {"Vzz_1e21_V_per_m2": 0.6, "asymmetry": 0.0, "Vzz_axis": "along c", "isotope": "27Al", "quadrupole_coupling_size_MHz": 2.12, "highest_NQR_line_MHz": 0.636}, "Al2": {"Vzz_1e21_V_per_m2": 0.48, "asymmetry": 0.58, "Vzz_axis": "at 41° to its shortest bond (to Al)", "isotope": "27Al", "quadrupole_coupling_size_MHz": 1.7, "highest_NQR_line_MHz": 0.481}}}, "ground_state": {"method": "r²SCAN", "program": "dft", "energy_above_hull_meV_per_atom": 22, "magnetic_order": "none"}, "notes_on_the_results": {"notes": ["At Al1, a coarser mesh of k-points changes the gradient by 8%.", "By Löwdin's projections, Al1's p orbital along the axis of Vzz holds 0.66 electrons, and the two across it 0.82 each on average; Al2's p orbital along the axis of Vzz holds 0.72 electrons, and the two across it 0.91 each on average. These counts move charge from anions to cations, so they compare only between sites with like neighbours, and to about 0.03 electron. In our tests an imbalance of under 0.2 electron followed the gradient poorly.", "At Ca1, Ca2 and Mg, a coarser mesh of k-points may change the gradient by up to a quarter, or by 0.04 × 10²¹ V/m² where it is small."]}, "run_times": {"this_property": ["r²SCAN single point with electric field gradients (12 atoms, 864 k-points): 8 s on 16 vCPUs (AMD EPYC).", "r²SCAN single point with electric field gradients (12 atoms, 392 k-points): 12 s on 4 vCPUs (AMD EPYC).", "r²SCAN single point (12 atoms, 392 k-points): 18 s on 4 vCPUs (AMD EPYC).", "Together these used 4.1 vCPU-minutes."]}}